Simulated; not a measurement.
{"formula": "EuPdTeO6", "space_group": "P312", "property": "plasma frequency and Fermi velocity", "method": {"name": "r²SCAN", "program": "Our DFT code and BoltzTraP2 26.3.1", "known_error": "In our tests on 28 metals, its plasma frequencies missed the measured ones by 13% in the median and were mostly too high, most of all in the magnets Fe and FeSn, at 1.7 and 2.6 times the measured."}, "notes": ["BoltzTraP2 interpolated the bands from 3545 irreducible k-points. The sums over the Fermi surface are at 300 K, without spin–orbit coupling, averaged over magnetic domains. The plasma frequency is Drude's, unscreened. All electrons are taken to have one mean free path λ, which isn't calculated. Correlations that make electrons heavier are left out.", "r²SCAN puts europium's filled 4f states too high, so the real crystal may be a semiconductor, with no Fermi surface.", "These are the figures of the magnetic order that is given, and can change much with that order.", "The remaining notes are on the crystal's structure and ground state.", "r²SCAN can make the volume of a compound of divalent Eu 5% too small. It also binds trivalent Eu too weakly, by about 0.6 eV for each Eu atom beyond its usual error, in our test against measurement.", "r²SCAN can give a metal moments that are too large, or that the real one lacks, and can choose the wrong order."], "caution": "The crystal's structure or ground state is in some doubt; see the notes after the results.", "structure": {"cell": {"a": 5.238, "c": 5.116}, "sites": [["Eu", "1a", 0, 0, 0], ["Pd", "1d", "1/3", "2/3", 0.5], ["Te", "1f", "2/3", "1/3", 0.5], ["O", "6l", 0.3734, 0.0169, 0.713]], "relaxed_in": "r²SCAN", "starting_structure": "a guess, made by putting other elements into another crystal's structure, and relaxing or resizing it with learned potentials"}, "values": {"plasma_frequency_eV": 0.61, "rms_fermi_velocity_1e5_m_per_s": 0.73, "resistivity_times_mean_free_path_1e-16_ohm_m2": 104, "lowest_plasma_frequency_eV": 0.56, "highest_plasma_frequency_eV": 0.7, "resistivity_times_mean_free_path_along_best_axis_1e-16_ohm_m2": 77.1, "resistivity_times_mean_free_path_along_worst_axis_1e-16_ohm_m2": 126, "spin_polarisation_of_current_percent": 100}, "ground_state": {"method": "r²SCAN", "program": "our DFT code", "energy_above_hull_meV_per_atom": 0, "magnetic_order": "ferromagnetic"}, "repeats": [{"of": "a sum over the Fermi surface", "report": ["Fermi surface at 300 K, on the structure that our DFT code relaxed, by BoltzTraP2 on VASP's bands in r²SCAN without spin–orbit coupling, averaged over magnetic domains.", "The plasma frequency is 0.56 eV in the ab plane and 0.68 along c, with a root mean square of 0.60. The root-mean-square velocity is 0.72 × 10⁵ m/s.", "With one mean free path for all electrons, the resistivity times that path is 128 × 10⁻¹⁶ Ω m² in the ab plane and 80.3 along c, with a harmonic mean of 107.", "The mean plasma frequency is 0.60 eV for the majority spin and 0.00 eV for the minority spin, which add in squares. In this sum the two have 0.37 and 0.00 states per eV and atom. With one relaxation time, the current's spin polarisation is 100%, in favour of the majority spin.", "Each run chooses its own uniform k-mesh, which here has 4,860 points, so part of any difference from another run may be the mesh's.", "r²SCAN puts europium's filled 4f states too high, so the real crystal may be a semiconductor, with no Fermi surface."], "run_times": {"this_calculation": ["BoltzTraP2, band interpolation and Boltzmann transport, 3 runs (9 atoms, 4 bands): from 4 s (179 irreducible k-points) to 7 s (1,288 irreducible k-points) on 4 vCPUs (AMD EPYC), summing to 16 s."]}}], "notes_on_the_results": {"notes": ["The plasma frequency is 0.56 eV in the ab plane and 0.70 along c, with a root mean square of 0.61.", "The resistivity times λ is 126 × 10⁻¹⁶ Ω m² in the ab plane and 77.1 along c, with a harmonic mean of 104.", "The mean plasma frequency is 0.61 eV for the majority spin and 0.00 eV for the minority spin, which add in squares. In these sums the two spins have 0.37 and 0.00 states per eV and atom. With one relaxation time, the current's spin polarisation is 100%, in favour of the majority spin.", "The remaining notes are on the crystal's structure and ground state.", "Its Eu has a moment of about 6 μB, which marks it as trivalent, or nearly so. The real trivalent ion has no moment in its ground state, since its orbital moment, which is left out here, cancels its spin. r²SCAN also puts its one empty majority-spin 4f level at or just above the Fermi level, which closes any real gap or makes it far too narrow.", "A distortion to a lower symmetry strains the crystal by up to 0.8% and shifts atoms by up to 0.05 Å, which is averaged out in the structure that is given.", "r²SCAN puts europium's filled 4f states too high, which often closes a gap, and then makes its magnetic order unreliable. In that functional the crystal's electrons nearly fill whole bands, so the real one may well be a semiconductor."]}, "run_times": {"this_property": ["Our DFT code, r²SCAN single point with band energies, 11 runs (9 atoms, 720 k-points, spin-polarised): from 36 s to 2.2 min (both of those: bands at 320 k-points) on 16 vCPUs, summing to 13 min.", "BoltzTraP2, band interpolation and Boltzmann transport, 3 runs (9 atoms, 5 bands): from 4 s (179 irreducible k-points) to 11 s (1,288 irreducible k-points) on 4 vCPUs (AMD EPYC), summing to 19 s.", "BoltzTraP2, band interpolation and Boltzmann transport (9 atoms, 5 bands, 3,545 irreducible k-points): 28 s on 32 vCPUs (AMD EPYC).", "Together these used 3.8 vCPU-hours."]}}